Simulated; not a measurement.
{"formula": "CaLaCuSe3", "space_group": "Cmcm", "property": "spin–orbit splittings at the band edges", "method": {"name": "r²SCAN with spin–orbit coupling", "program": "dft", "known_error": "In our tests on 11 semiconductors with no atom heavier than tellurium, r²SCAN's split-off energies were typically 5% under the measured ones (in Carrier and Wei, arXiv:cond-mat/0403409), while its gaps are usually too narrow, and its spin splittings have had only one test against measurement (Sakano et al., arXiv:1205.3005)."}, "notes": ["The bands, and so the gap, were made self-consistent with spin–orbit coupling, with no atom moved.", "The crystal has an inversion, which with time reversal keeps every level twofold, so no band's spins are split.", "Coordinates of k are in the reciprocal axes of the conventional cell.", "The remaining notes are on the crystal's structure and ground state.", "r²SCAN+rVV10 puts Cu's and Ag's filled d levels too high, so such a compound's gap is typically 0.6 to 1.1 eV too narrow, and can close."], "structure": {"cell": {"a": 4.082, "b": 13.043, "c": 11.192}, "sites": [["Ca", "4c", 0, 0.2453, 0.25], ["La", "4a", 0, 0, 0], ["Cu", "4c", 0, 0.5266, 0.25], ["Se", "4c", 0, 0.9143, 0.25], ["Se", "8f", 0, 0.3516, 0.5847]], "relaxed_in": "r²SCAN+rVV10", "starting_structure": "a calculated one from the Alexandria database"}, "values": {"r²SCAN_gap_without_the_coupling_eV": 1.45, "r²SCAN_gap_with_the_coupling_eV": 1.39, "valence_top_at": "Γ", "conduction_bottom_at": "zone-boundary point k = (0, 1, 0)", "valence_split_off_energy_eV": 0.15, "valence_spin_splitting_meV": 0, "valence_spin_splitting_coefficient_α_eV_Å": 0, "conduction_spin_splitting_meV": 0, "conduction_spin_splitting_coefficient_α_eV_Å": 0}, "ground_state": {"method": "r²SCAN+rVV10", "program": "dft", "energy_above_hull_meV_per_atom": 53, "magnetic_order": "none"}, "notes_on_the_results": {"notes": ["Without the coupling, the valence edge at Γ has three levels within 56 meV. With it, the second pair of levels there lies 38 meV lower than the first, and the third 179 meV lower. That fits one threefold level which the crystal field has split, with a split-off energy of 154 meV, though the levels' orbitals weren't examined.", "Without the coupling, the conduction edge isn't a threefold level that lies clear of the other bands, so it gets no split-off energy."]}, "run_times": {"this_property": ["r²SCAN single point, 2 runs (12 atoms): 14 s (40 k-points) and 29 s (162 k-points) on 4 vCPUs (AMD EPYC).", "r²SCAN single point with band energies, 2 runs (12 atoms, 40 k-points): 14 s (bands at 8 k-points) and 27 s (bands at 51 k-points) on 4 vCPUs (AMD EPYC).", "r²SCAN+SOC single point with band energies (12 atoms, 40 k-points, with a search for the band edges over many further k-points): 23 s on 16 vCPUs (AMD EPYC).", "Together these used 12 vCPU-minutes."]}}